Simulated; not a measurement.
{"formula": "YNbO4", "space_group": "I4_1/a", "property": "Seebeck coefficient against doping and temperature", "of": {"carriers": "electrons"}, "method": {"name": "Boltzmann equation at a constant relaxation time, on r²SCAN's bands with spin–orbit coupling", "program": "The DFT code and BoltzTraP2 26.3.1"}, "notes": ["BoltzTraP2 interpolated the bands from 231 k-points that symmetry leaves distinct, and misses further points near the edges by about 1 meV.", "Each mass is that of one parabolic band with as many electrons and the same conductivity or Seebeck coefficient.", "The values without an axis are for grains of all orientations side by side.", "While one sign of carrier conducts, the coefficient depends on how the relaxation time changes with energy, and not on its length. The second set of values has scattering in proportion to the density of states, which in doped crystals missed measurements by more, nearly always falling short, and sometimes had the wrong sign.", "Doping only moves the Fermi level in the static crystal's bands, which is crude at 10²¹ per cm³. Phonon drag and polarons are left out, and whether the crystal can be so doped or so heated isn't calculated.", "The remaining notes are on the crystal's structure and ground state.", "A measured crystal that otherwise matches it is reported with a distortion to a lower symmetry, which the calculated one lacks.", "In a wide-gap oxide of Ti, V, Nb, Ta, Mo or W, the gap in r²SCAN is typically 0 to 15% below the measured edge of absorption, by our tests."], "caution": "Some of these results are doubtful; see the notes after them.", "values": {"net_doping_per_cm3": [1e+18, 1e+19, 1e+20, 1e+21], "seebeck_coefficient_microvolt_per_K": {"300 K": [-735, -536, -338, -144], "600 K": [-798, -600, -402, -205], "900 K": [-832, -633, -435, -237]}, "seebeck_coefficient_with_scattering_by_density_of_states_microvolt_per_K": {"300 K": [-728, -530, -331, -128], "600 K": [-770, -572, -373, -171], "900 K": [-801, -602, -404, -204]}, "seebeck_coefficient_by_axis_microvolt_per_K": {"a": {"300 K": [-735, -537, -339, -144], "600 K": [-798, -600, -402, -205], "900 K": [-830, -632, -433, -235]}, "c": {"300 K": [-722, -524, -325, -124], "600 K": [-800, -602, -404, -215], "900 K": [-875, -676, -479, -288]}}, "conductivity_over_relaxation_time_1e18_per_ohm_m_s": {"300 K": [0.0093, 0.092, 0.92, 9.0], "600 K": [0.0082, 0.082, 0.82, 7.9], "900 K": [0.0068, 0.068, 0.68, 6.5]}, "conductivity_over_relaxation_time_by_axis_1e18_per_ohm_m_s": {"a": {"300 K": [0.013, 0.13, 1.3, 13], "600 K": [0.012, 0.12, 1.2, 11], "900 K": [0.0098, 0.098, 0.98, 9.4]}, "c": {"300 K": [0.001, 0.01, 0.1, 0.92], "600 K": [0.00081, 0.0081, 0.081, 0.76], "900 K": [0.00075, 0.0075, 0.075, 0.73]}}, "fermi_level_above_the_conduction_band_bottom_eV": {"300 K": [-0.17, -0.11, -0.05, 0.03], "600 K": [-0.38, -0.26, -0.14, -0.01], "900 K": [-0.61, -0.43, -0.25, -0.06]}, "conductivity_mass_in_electron_masses": {"300 K": [3.0, 3.0, 3.1, 3.1], "600 K": [3.4, 3.4, 3.5, 3.6], "900 K": [4.1, 4.1, 4.2, 4.3]}, "seebeck_mass_in_electron_masses": {"300 K": [6.5, 6.5, 6.4, 5.7], "600 K": [5.3, 5.3, 5.3, 5.0], "900 K": [4.6, 4.6, 4.5, 4.4]}, "highest_power_factor_over_relaxation_time_1e10_W_per_m_K2_s": {"300 K": 19, "600 K": 33, "900 K": 36}, "doping_at_that_power_factor_per_cm3": {"300 K": 7e+20, "600 K": 1e+21, "900 K": 1e+21}, "seebeck_coefficient_at_that_power_factor_microvolt_per_K": {"300 K": -169, "600 K": -205, "900 K": -237}, "gap_of_these_bands_eV": 4.36}, "structure": {"origin_choice": 2, "cell": {"a": 5.198, "c": 10.983}, "sites": [["Y", "4a", 0, 0.25, 0.125], ["Nb", "4b", 0, 0.25, 0.625], ["O", "16f", 0.1774, 0, 0.2853]], "relaxed_in": "r²SCAN", "starting_structure": "a calculated one from the Materials Project"}, "ground_state": {"method": "r²SCAN", "program": "dft", "energy_above_hull_meV_per_atom": 0, "magnetic_order": "none"}, "notes_on_the_results": {"notes": ["The bands have a gap of 4.36 eV, against a gap of 4.36 eV without spin–orbit coupling.", "Within 0.3 eV of their bottom, the conduction bands have minima at a point near k = (0.55, 0.43, 0.07) (one valley), at Γ (one valley, 0.14 eV higher) and at the zone-boundary point k = (0, 0, 1) (one valley, 0.18 eV higher). Here k is in the reciprocal axes of the conventional cell. Valleys with a barrier of under 15 meV between them count as one.", "The highest power factor is sought among the dopings of 10¹⁷ to 10²¹ per cm³ that give the coefficient the carriers' own sign, and leave the Fermi level within 0.5 eV of the gap. At 600 and 900 K it is still rising at one of those limits."], "on_the_method": {"known_error": "In our only tests with gaps over 1 eV in r²SCAN, on three oxides and TiCoSb, whose gaps reach 2.2 eV, it fell short of all 14 measured coefficients, typically by a third."}}, "run_times": {"this_property": ["r²SCAN+SOC single point with band energies, 3 runs (12 atoms, 75 k-points): from 6 s (bands at 27 k-points) to 25 s (bands at 205 k-points) on 16 vCPUs (AMD EPYC), summing to 39 s.", "BoltzTraP2, band interpolation and Boltzmann transport (12 atoms, 11 bands, 231 irreducible k-points): 8 s on 4 vCPUs (AMD EPYC).", "BoltzTraP2, band interpolation and search for valleys (12 atoms, 11 bands, 231 irreducible k-points): 3 s on 4 vCPUs (AMD EPYC).", "Together these used 11 vCPU-minutes."]}}